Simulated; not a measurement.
{"material": "amorphous SiO₂/largely crystalline HfO₂ with an oxide layer of 50% B and 50% Ca", "family": "dipole layers between amorphous silica and largely crystalline hafnia", "design": {"dopant": "Ca", "codopant": "B", "share": 50}, "added_cations_1e14_per_cm2": {"B": 3.63, "Ca": 3.63}, "method": "Learned potentials made this structure. NEP89 quenched the two films, and PET-MAD relaxed them, and then, with every mass set to 25 u, melted the middle of the stack at 5000 K, held it at 3200 K for 4.5 ps, cooled it to 1400 K in 9 ps and then to 100 K, and relaxed it. r²SCAN at 500 eV (PAW, Γ point, dipole correction) then relaxed it for up to 12 steps, towards 0.12 eV/Å. Atoms tagged 0 stayed where the potentials put them, and those tagged 2 moved as one body. The undoped stacks' and crystalline oxides' values were calculated beforehand in the DFT code, with the same PAW files. A threshold shift is the vacuum step of a blank, which is the same stack with a layer of HfO₂, less this stack's.", "check_against_measurements": "This method missed its check: for six elements, differences between mean shifts were 0.32 V off, where 0.25 was allowed and predicting no change gives 0.44. That supports a large change's direction, and not its size. The other quantities are unchecked. No measured shift was compared for B. No measured shift was compared for Ca.", "limits": "There is no silicon channel, gate metal or fixed charge, and the layer was put at the interface by hand. The potentials have no explicit long-range electrostatics. PET-MAD's energies favour large dipoles more than r²SCAN's do, so it probably exaggerates differences between layers. The slab's free faces can set its gap. The melt's height is fixed by an assumed volume for each oxide, which the added thickness mostly repeats.", "note": "This is one small glass. Its step scatters from glass to glass by 0.6 to 1.2 V, depending on the layer, so only the mean of many is a prediction. A state's shares are as the DFT code divides it among the atoms, and another division would give other shares.", "zero_of_the_shifts": "The blank only adds HfO₂ to HfO₂, which should shift nothing, yet its vacuum step lies 0.26 ± 0.05 V from that of the stack with no layer, for an unknown cause. So the zero of these shifts is unsure by about that much, and those from the blank were mostly more negative than the measured ones.", "threshold_shift_of_all_cells_V": {"mean": -0.657, "standard_error": 0.076, "cells": 128, "mean_from_the_stack_with_no_layer": -0.392}, "r2SCAN": {"vacuum_step_hafnia_less_silica_eV": -0.817, "slab_gap_eV": 4.361, "highest_filled_state_shares": {"O": 0.94, "Si": 0.0, "Hf": 0.02, "Ca": 0.02, "B": 0.02}, "lowest_empty_state_shares": {"O": 0.41, "Si": 0.0, "Hf": 0.58, "Ca": 0.0, "B": 0.0}, "threshold_shift_V": -0.702, "largest_force_left_eV_per_angstrom": 0.141, "dopants": {"B": {"effective_coordination_number": 2.71, "oxygen_bond_angstrom": 1.347, "share_of_its_oxygens_on_Si": 0.1, "share_of_its_oxygens_on_Hf": 0.6}, "Ca": {"effective_coordination_number": 5.06, "oxygen_bond_angstrom": 2.382, "share_of_its_oxygens_on_Si": 0.1, "share_of_its_oxygens_on_Hf": 0.76}}, "Si_O_Si_bridges": 47, "oxygens_on_one_Si": 2, "O_O_bonds": 0}, "structure_from_the_learned_potentials": {"cell_angstrom": [10.5, 10.5, 29.0], "elements": "O Si O Si O O O Si O O Si Si O O Si Si O Si O Si O O O O O O Si O O Si Si O Si O O O O O O O O O Si O Si Si Si Si O O O O O O O O Si Si O O O O Si Si O O Si O O O O Si O O Hf O Hf O O O O O O O Hf Hf O Hf O O O O O O O O O O O Hf O Hf O O O Hf Hf O Hf O Hf O O O O Hf O O O O O Hf Hf Hf O Hf O Hf O O O O O Hf Hf O Hf Hf Hf O Hf O Hf O O Ca O Ca O O Ca O Ca O O O O O B B B B", "tags": "100110101110011100010110001110011100100000011001011110001000101100111110121121111111111222122111222222212111222122212121222111112221211222211122111111111111111111", "positions_angstrom": [[5.89, 1.417, 12.258], [8.084, 5.656, 6.731], [2.458, 1.23, 7.927], [0.512, 1.52, 12.244], [3.945, 5.748, 9.951], [4.621, 7.228, 5.636], [2.523, 3.333, 9.945], [8.967, 0.831, 7.315], [4.103, 7.233, 12.346], [5.782, 7.991, 10.489], [3.413, 4.427, 10.775], [7.81, 8.662, 6.932], [7.625, 8.585, 8.566], [8.356, 6.782, 10.69], [2.567, 6.796, 12.172], [6.558, 9.146, 9.649], [8.011, 5.58, 8.359], [2.859, 3.557, 5.898], [8.404, 7.239, 6.404], [8.315, 6.738, 12.31], [5.014, 1.647, 7.374], [1.938, 6.699, 16.488], [9.7, 2.589, 12.169], [6.356, 9.006, 6.3], [0.539, 3.223, 8.096], [4.599, 8.04, 8.099], [5.936, 2.72, 11.293], [9.37, 4.409, 10.305], [6.744, 6.946, 12.762], [5.016, 5.669, 6.05], [3.93, 6.607, 8.526], [7.167, 10.123, 10.791], [1.235, 7.401, 9.345], [2.577, 5.131, 12.055], [9.648, 1.973, 6.367], [4.716, 5.544, 7.628], [0.846, 0.926, 10.703], [10.43, 6.488, 9.083], [6.643, 5.344, 5.966], [5.637, 10.237, 8.889], [2.336, 6.854, 8.283], [2.965, 3.714, 7.51], [6.07, 1.26, 8.521], [7.269, 3.53, 11.653], [5.544, 7.854, 12.102], [10.417, 3.417, 6.577], [4.815, 8.59, 6.57], [9.361, 9.619, 12.486], [9.85, 0.458, 8.61], [9.622, 9.53, 10.886], [8.017, 10.352, 13.116], [1.655, 2.275, 13.007], [1.792, 7.293, 10.861], [3.967, 4.629, 5.303], [7.546, 1.38, 7.874], [0.984, 8.976, 9.175], [6.632, 10.491, 12.282], [3.644, 0.997, 6.785], [3.87, 9.921, 6.355], [9.304, 4.615, 6.346], [4.644, 3.668, 11.51], [1.226, 3.705, 5.594], [9.044, 5.821, 9.578], [8.841, 3.889, 11.75], [8.76, 9.914, 6.528], [3.258, 1.998, 5.538], [0.126, 10.233, 9.822], [5.588, 9.344, 12.753], [5.945, 2.277, 9.748], [8.833, 5.24, 12.726], [0.005, 0.132, 13.042], [2.073, 2.758, 8.462], [1.58, 5.102, 19.798], [3.218, 9.085, 21.875], [8.417, 3.733, 18.29], [8.423, 7.705, 20.024], [1.466, 7.971, 22.161], [1.502, 7.613, 19.963], [5.001, 10.41, 19.83], [1.249, 10.449, 19.207], [10.297, 4.7, 18.277], [6.836, 2.278, 17.961], [6.61, 4.839, 18.055], [9.204, 9.395, 16.421], [3.099, 0.859, 19.416], [3.238, 6.265, 19.6], [5.108, 2.428, 19.979], [10.216, 0.058, 23.263], [8.465, 4.156, 23.69], [4.964, 4.155, 23.697], [4.99, 7.708, 20.047], [8.468, 1.35, 23.638], [1.468, 9.41, 23.687], [8.416, 2.413, 20.06], [4.333, 6.466, 15.806], [3.252, 2.302, 18.056], [10.215, 9.085, 21.874], [8.465, 9.407, 23.689], [4.965, 6.598, 23.64], [3.217, 5.305, 23.266], [10.213, 1.308, 21.679], [3.218, 0.054, 23.266], [1.463, 6.599, 23.632], [9.77, 2.095, 17.835], [1.462, 1.351, 23.636], [10.211, 1.165, 19.554], [10.334, 6.243, 19.657], [8.643, 10.346, 19.358], [6.716, 0.056, 23.266], [3.218, 3.836, 21.875], [8.464, 2.72, 22.164], [0.373, 5.864, 14.411], [6.712, 3.836, 21.876], [3.218, 1.308, 21.684], [4.966, 9.406, 23.693], [1.671, 3.699, 18.2], [6.71, 6.559, 21.684], [4.957, 5.122, 19.894], [6.713, 9.087, 21.874], [1.402, 2.417, 19.934], [10.216, 6.558, 21.679], [8.464, 7.971, 22.163], [6.714, 5.304, 23.268], [10.253, 5.62, 16.359], [6.678, 7.491, 17.976], [8.342, 8.661, 18.224], [9.181, 8.015, 12.869], [5.026, 8.96, 18.408], [1.469, 4.157, 23.689], [3.217, 6.559, 21.682], [4.969, 1.349, 23.642], [3.446, 10.029, 17.877], [8.467, 6.596, 23.633], [4.964, 3.633, 18.359], [6.682, 6.212, 19.627], [10.217, 3.834, 21.874], [4.966, 7.968, 22.164], [1.468, 2.72, 22.162], [10.217, 5.305, 23.262], [8.594, 4.52, 16.373], [6.747, 1.02, 19.542], [6.707, 10.043, 17.865], [4.965, 2.718, 22.166], [6.714, 1.31, 21.682], [8.688, 7.165, 15.691], [6.585, 5.986, 16.022], [3.332, 4.815, 18.043], [8.238, 0.973, 16.386], [10.022, 7.294, 17.932], [5.166, 3.57, 16.094], [1.567, 8.664, 17.738], [0.253, 8.216, 15.055], [1.939, 4.06, 14.209], [8.438, 5.174, 19.793], [6.682, 1.844, 15.053], [1.11, 4.012, 16.284], [1.822, 7.435, 13.444], [3.643, 7.411, 17.9], [9.496, 8.254, 15.664], [5.926, 2.681, 15.591], [0.802, 7.148, 14.311], [3.306, 6.743, 16.6]]}, "structure_after_r2SCAN": {"cell_angstrom": [10.5, 10.5, 29.0], "elements": "O Si O Si O O O Si O O Si Si O O Si Si O Si O Si O O O O O O Si O O Si Si O Si O O O O O O O O O Si O Si Si Si Si O O O O O O O O Si Si O O O O Si Si O O Si O O O O Si O O Hf O Hf O O O O O O O Hf Hf O Hf O O O O O O O O O O O Hf O Hf O O O Hf Hf O Hf O Hf O O O O Hf O O O O O Hf Hf Hf O Hf O Hf O O O O O Hf Hf O Hf Hf Hf O Hf O Hf O O Ca O Ca O O Ca O Ca O O O O O B B B B", "tags": "100110101110011100010110001110011100100000011001011110001000101100111110121121111111111222122111222222212111222122212121222111112221211222211122111111111111111111", "positions_angstrom": [[5.886, 1.362, 12.28], [8.084, 5.656, 6.731], [2.458, 1.23, 7.927], [0.608, 1.44, 12.238], [3.964, 5.71, 9.929], [4.621, 7.228, 5.636], [2.585, 3.261, 9.931], [8.967, 0.831, 7.315], [4.08, 7.15, 12.346], [5.75, 7.954, 10.451], [3.484, 4.357, 10.74], [7.81, 8.662, 6.932], [7.625, 8.585, 8.566], [8.369, 6.76, 10.681], [2.57, 6.618, 12.148], [6.546, 9.133, 9.656], [8.011, 5.58, 8.359], [2.859, 3.557, 5.898], [8.404, 7.239, 6.404], [8.302, 6.676, 12.298], [5.014, 1.647, 7.374], [1.726, 5.579, 16.474], [9.845, 2.568, 12.17], [6.356, 9.006, 6.3], [0.539, 3.223, 8.096], [4.599, 8.04, 8.099], [5.999, 2.658, 11.307], [9.383, 4.368, 10.271], [6.718, 6.85, 12.697], [5.016, 5.669, 6.05], [3.93, 6.607, 8.526], [7.141, 10.065, 10.843], [1.238, 7.395, 9.36], [2.616, 4.986, 11.988], [9.648, 1.973, 6.367], [4.716, 5.544, 7.628], [0.864, 0.869, 10.679], [10.43, 6.488, 9.083], [6.643, 5.344, 5.966], [5.637, 10.237, 8.889], [2.336, 6.854, 8.283], [2.965, 3.714, 7.51], [6.07, 1.26, 8.521], [7.373, 3.379, 11.689], [5.519, 7.77, 12.061], [10.417, 3.417, 6.577], [4.815, 8.59, 6.57], [9.37, 9.557, 12.47], [9.85, 0.458, 8.61], [9.602, 9.486, 10.868], [8.03, 10.28, 13.148], [1.861, 2.063, 12.924], [1.79, 7.237, 10.878], [3.967, 4.629, 5.303], [7.546, 1.38, 7.874], [0.984, 8.976, 9.175], [6.607, 10.417, 12.35], [3.644, 0.997, 6.785], [3.87, 9.921, 6.355], [9.304, 4.615, 6.346], [4.739, 3.652, 11.498], [1.226, 3.705, 5.594], [9.055, 5.797, 9.576], [8.932, 3.823, 11.735], [8.76, 9.914, 6.528], [3.258, 1.998, 5.538], [0.112, 10.21, 9.816], [5.575, 9.238, 12.751], [5.974, 2.254, 9.758], [8.844, 5.186, 12.676], [0.027, 0.056, 13.018], [2.073, 2.758, 8.462], [1.394, 4.014, 19.524], [3.044, 7.97, 21.604], [8.238, 2.694, 17.967], [8.239, 6.611, 19.769], [1.292, 6.856, 21.889], [1.344, 6.526, 19.67], [4.807, 9.344, 19.598], [1.035, 9.388, 18.938], [10.118, 3.67, 17.968], [6.646, 1.232, 17.663], [6.396, 3.788, 17.726], [8.881, 8.407, 16.197], [2.897, -0.222, 19.17], [3.048, 5.179, 19.322], [4.94, 1.348, 19.712], [10.043, -1.057, 22.992], [8.291, 3.04, 23.418], [4.79, 3.04, 23.426], [4.818, 6.619, 19.778], [8.294, 0.234, 23.367], [1.295, 8.294, 23.416], [8.23, 1.362, 19.772], [3.955, 5.205, 15.455], [3.062, 1.217, 17.816], [10.042, 7.97, 21.603], [8.291, 8.292, 23.418], [4.792, 5.483, 23.369], [3.044, 4.19, 22.994], [10.039, 0.193, 21.408], [3.044, -1.061, 22.995], [1.289, 5.484, 23.361], [9.569, 1.048, 17.541], [1.288, 0.236, 23.365], [10.012, 0.126, 19.28], [10.148, 5.18, 19.37], [8.46, 9.293, 19.163], [6.543, -1.059, 22.994], [3.045, 2.72, 21.603], [8.291, 1.604, 21.892], [0.528, 5.135, 14.218], [6.538, 2.721, 21.605], [3.044, 0.193, 21.412], [4.793, 8.291, 23.422], [1.476, 2.632, 17.92], [6.537, 5.444, 21.412], [4.779, 4.031, 19.619], [6.54, 7.972, 21.602], [1.208, 1.343, 19.664], [10.042, 5.442, 21.408], [8.291, 6.856, 21.892], [6.541, 4.189, 22.996], [10.149, 4.614, 16.049], [6.525, 6.445, 17.69], [8.154, 7.643, 18.019], [9.158, 7.961, 12.883], [4.854, 7.913, 18.178], [1.295, 3.042, 23.418], [3.044, 5.443, 21.411], [4.796, 0.234, 23.371], [3.244, 8.926, 17.658], [8.294, 5.481, 23.362], [4.777, 2.548, 18.104], [6.49, 5.138, 19.342], [10.043, 2.718, 21.603], [4.792, 6.853, 21.893], [1.294, 1.604, 21.891], [10.043, 4.19, 22.991], [8.433, 3.53, 16.057], [6.567, -0.031, 19.275], [6.515, 9.01, 17.664], [4.791, 1.603, 21.895], [6.541, 0.195, 21.411], [8.588, 6.178, 15.337], [6.489, 4.976, 15.775], [3.151, 3.728, 17.771], [7.981, -0.026, 16.024], [9.802, 6.279, 17.673], [4.774, 2.422, 15.804], [1.358, 7.638, 17.49], [0.173, 7.352, 15.124], [2.426, 3.64, 14.344], [8.245, 4.1, 19.475], [6.093, 0.487, 14.889], [0.976, 3.026, 15.994], [1.771, 7.032, 13.476], [3.605, 6.292, 17.589], [9.325, 7.3, 15.488], [5.411, 1.426, 15.348], [0.816, 6.45, 14.258], [3.108, 5.604, 16.416]]}, "run_times": ["melt and quench of 2 cells with the learned potential PET-MAD, 64 runs (162 atoms): 2,116 to 6,489 s each on 4 vCPUs (AMD EPYC, Intel Xeon).", "r²SCAN relaxation, 128 runs (162 atoms): 113 to 1,052 s each on 16 vCPUs (AMD EPYC, Intel Xeon).", "HSE06 single point, 4 runs (162 atoms): 430 to 796 s each on 16 vCPUs (AMD EPYC, Intel Xeon)."]}